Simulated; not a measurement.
{"formula": "NaVO(PO4)", "space_group": "Pnma", "property": "electronic permittivity and Born charges", "method": {"name": "HSE06 perturbation theory, with the ions held, on the structure from r²SCAN+U (U = 1 eV on V), in its magnetic order", "program": "dft", "known_error": "In our tests of HSE06 on 15 magnetic insulators, beside four in which it gave no value or didn't finish, the electronic permittivity was typically 6% from the measured one, and no crystal's mean error was much over 10%, except in two compounds of Eu, whose values were 20 and 51% too high."}, "notes": ["The indices and the reflectance, at normal incidence, hold well below the gap and above the vibrations, and the polarisability is by Clausius and Mossotti's relation. A single permittivity is a mean over directions, and the single index and the reflectance follow from the mean electronic permittivity. The principal indices are listed lowest first, and the birefringence is their spread.", "Tensors have x along a and y in the plane of a and b, and a Born tensor is that of the atom at its site's listed position, with a row for each direction of the field. An element's sites are numbered in the structure's order.", "The structure's stability wasn't tested in HSE06.", "The remaining notes are on the crystal's structure and ground state.", "r²SCAN+U can choose the wrong magnetic order, or give one to a crystal that really has none.", "A U can give moments to a compound with one d electron that really has none, as it does the metal SrVO₃, and VO₂, whose ions really pair."], "values": {"electronic_permittivity": 3.3, "refractive_index": 1.82, "principal_refractive_indices": [1.729, 1.817, 1.899], "birefringence": 0.17, "reflectance_below_the_gap": 0.084, "electronic_polarisability_Å3_per_formula_unit": 9.42, "electronic_permittivity_tensor": [[3.6, 0, 0], [0, 3.3, 0], [0, 0, 2.99]], "born_charges_e": [{"site": "Na", "mean": 1.12, "tensor": [[1.19, -0.16, -0.19], [0.02, 1.0, 0.08], [0.14, 0.07, 1.16]]}, {"site": "V", "mean": 4.52, "tensor": [[5.73, 0, -0.71], [0, 4.37, 0], [-0.67, 0, 3.46]]}, {"site": "P", "mean": 4.31, "tensor": [[4.01, 0, 0.19], [0, 4.77, 0], [0.13, 0, 4.14]]}, {"site": "O1", "mean": -1.99, "tensor": [[-2.5, 0, 1.48], [0, -1.12, 0], [1.17, 0, -2.34]]}, {"site": "O2", "mean": -1.89, "tensor": [[-2.01, 0, 1.02], [0, -1.15, 0], [0.79, 0, -2.51]]}, {"site": "O3", "mean": -1.99, "tensor": [[-4.18, 0, -0.09], [0, -0.94, 0], [0.39, 0, -0.84]]}, {"site": "O4", "mean": -2.04, "tensor": [[-1.12, 0.19, 0.06], [0.24, -3.47, -0.8], [0.01, -0.74, -1.53]]}]}, "structure": {"cell": {"a": 7.404, "b": 6.387, "c": 7.692}, "sites": [["Na", "4a", 0, 0, 0], ["V", "4c", 0.1726, 0.25, 0.2871], ["P", "4c", 0.3773, 0.25, 0.8933], ["O", "4c", 0.057, 0.25, 0.5081], ["O", "4c", 0.2168, 0.25, 0.022], ["O", "4c", 0.3925, 0.25, 0.3233], ["O", "8d", 0.1343, 0.5576, 0.2726]], "relaxed_in": "r²SCAN+U (U = 1 eV on V)", "starting_structure": "a calculated one from the Materials Project"}, "ground_state": {"method": "r²SCAN+U", "program": "dft", "energy_above_hull_meV_per_atom": 32, "magnetic_order": "antiferromagnetic"}, "notes_on_the_results": {"notes": ["The remaining notes are on the crystal's structure and ground state.", "The crystal lies 32 meV per atom above another structure of this formula, a measured one (COD 8104522) in space group P2_1/c."]}, "run_times": {"this_property": ["HSE06 single point (32 atoms, 3×3×3 k-mesh, spin-polarised): 6.6 min on 16 vCPUs (Intel Xeon).", "HSE06 DFPT permittivity and Born charges with their ground state (32 atoms, 3×3×3 k-mesh, further k-points of its own for the field's response, spin-polarised): 17 min on 32 vCPUs (Intel Xeon).", "Together these used 11 vCPU-hours."]}}